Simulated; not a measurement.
{"formula": "CsBa2NpO5", "space_group": "Immm", "property": "refractive index and optical absorption", "method": {"name": "r²SCAN by independent particles, moved to HSE06's gap, without excitons, local fields, phonons or spin–orbit coupling", "program": "dft", "known_error": "We have no test on magnets, and in our tests on 54 other crystals with direct gaps over 1.2 eV, it missed the refractive index measured below the gap by 3% on average."}, "notes": ["Spin–orbit coupling, which is left out, splits a partly filled f shell, and may change the gap and this spectrum markedly.", "The onsets share the error of HSE06's gap. We have no test on such magnets, and in our tests on four magnetic dioxides of actinides HSE06 missed the measured gap by 0.3 eV on average.", "The remaining notes are on the crystal's structure and ground state.", "A partly filled 5f shell has several states in r²SCAN, and a calculation can end in one that is up to 0.1 eV per atom above the lowest, with another gap and another ranking of the magnetic orders.", "The ground state's moments on neptunium are the spins alone, without the orbital moments that spin–orbit coupling brings. The real moments on neptunium, and their order, may be quite different, or they may vanish.", "r²SCAN puts the filled 5f levels of neptunium too high and the empty ones too low, so the real gap may be much wider than r²SCAN's, as it was by 1.5 to 2 eV in our tests of three dioxides.", "With spin–orbit coupling a gap in r²SCAN is usually too narrow, so it needn't be nearer the real one than the gap without.", "r²SCAN can choose the wrong magnetic order, or give one to a crystal that really has none."], "caution": "Some of these results are doubtful; see the notes after them.", "values": {"refractive_index_at_long_wavelengths": 1.9, "electronic_permittivity": 3.62, "refractive_index_at_589_nm": 1.94, "refractive_index_at_589_nm_by_polarisation": {"along a": 1.9, "along b": 1.92, "along c": 1.99}, "birefringence_at_long_wavelengths": 0.089, "birefringence_at_589_nm": 0.093, "abbe_number": 34, "onset_of_direct_absorption_at_1_per_μm_eV": 3.62, "onset_above_band_gap_eV": 0.6, "onset_of_direct_absorption_at_10_per_μm_eV": 5.36, "direct_absorption_at_589_nm_per_μm": 0, "efficiency_of_an_ideal_solar_cell_0.5_μm_thick_by_direct_absorption_percent": 1.0}, "structure": {"cell": {"a": 4.461, "b": 6.688, "c": 12.157}, "sites": [["Cs", "2a", 0, 0, 0], ["Ba", "4j", 0.5, 0, 0.2753], ["Np", "2c", 0.5, 0.5, 0], ["O", "2d", 0.5, 0, 0.5], ["O", "8l", 0, 0.21, 0.3689]], "relaxed_in": "r²SCAN", "starting_structure": "a calculated one from the Alexandria database"}, "ground_state": {"method": "r²SCAN", "program": "dft", "energy_above_hull_meV_per_atom": 0, "magnetic_order": "antiferromagnetic"}, "notes_on_the_results": {"notes": ["Every transition is moved up by 1.93 eV, which makes the least direct gap 3.03 eV, as in HSE06. That is also its band gap, to within 0.02 eV.", "The transition across r²SCAN's least direct gap is forbidden or nearly so: its Kane energy 2|p|²/m is under 0.01 eV. No transition at that point up to 3.0 eV higher has a mean Kane energy of 1 eV.", "Direct absorption that is under 1 per μm, but can still matter in a thick piece, begins at the least direct gap of 3.03 eV.", "Some polarisation reaches 1 per μm at 3.58 eV, and each has done so by 3.89 eV. But they don't all reach it at once until 4.07 eV. By axis, it is first reached at 3.58 eV along a, 3.89 eV along b and 3.79 eV along c.", "Up to 10 eV, the mean ε₂, smoothed by 0.1 eV, has peaks of 1.9 at 6.0 eV, 4.7 at 8.0 eV and 4.0 at 8.8 eV.", "Sunlight (AM1.5G) offers 1.7 mA/cm² above the band gap of 3.02 eV, of which a film 500 nm thick on a mirror, with no reflection at its front, absorbs 0.4. With only the radiative loss of a perfect absorber with that gap, a film's efficiency would be 1.0%. That is as uncertain as the absorption near the edge.", "The shift exceeds the gap that it corrects, so the strength of the absorption near the edge is uncertain. Where that absorption is strong, the index is uncertain too, even at long wavelengths. In a magnet one shift for all transitions is crude, and those within an ion's own shell, which colour many such crystals, are missing. With Np, spin–orbit coupling could lower the edge by anything from almost nothing to about 1.2 eV, and no value from this spectrum is corrected for that. If p, d or f levels of Np form a band edge, spin–orbit coupling mixes them, which can brighten a weak or forbidden transition, though not one that parity forbids, and can shrink the spread between polarisations. r²SCAN misplaces the f levels of Np, so the transitions from or to them are unreliable.", "The order of its spins splits polarisations that the given structure makes alike, so the spread of the onsets is unsure, and the birefringence may owe something to that order.", "The remaining notes are on the crystal's structure and ground state.", "The ground state's band edges weren't searched for again with spin–orbit coupling, so its gap with that may be too wide."]}, "run_times": {"this_property": ["HSE06 single point with band energies, 2 runs (36 atoms, 12 k-points, bands at 4 k-points, spin-polarised): 15 to 17 min each on 32 vCPUs (Intel Xeon).", "PBEsol+U single point, 2 runs (36 atoms, 9 k-points, spin-polarised): 54 s each on 4 vCPUs (Intel Xeon).", "PBEsol+U search for the lowest filling of the orbitals (36 atoms, 9 k-points, spin-polarised, light settings): 13 min on 4 vCPUs (Intel Xeon).", "r²SCAN single point with independent-particle optics, 2 runs (36 atoms, 72 k-points, spin-polarised): 96 s (1 k-point for the optics, 138 empty bands) and 57 min (227 empty bands, k·p interpolation between the k-points) on 16 vCPUs (AMD EPYC).", "Together these used 34 vCPU-hours."]}}